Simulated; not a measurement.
{"formula": "FeC6N2H4Br2", "space_group": "Pmc2_1", "property": "refractive index and optical absorption", "method": {"name": "r²SCAN+rVV10 by independent particles, moved to HSE06's gap, without excitons, local fields, phonons or spin–orbit coupling", "program": "dft", "known_error": "We have no test on magnets, and in our tests on 54 other crystals with direct gaps over 1.2 eV, it missed the refractive index measured below the gap by 3% on average."}, "notes": ["The onsets share the error of HSE06's gap. In our tests on 44 magnetic insulators of 3d metals, HSE06 missed the measured gap, mostly an edge of absorption, by 0.7 eV on average, and was usually too wide.", "The remaining notes are on the crystal's structure and ground state.", "Without a U, the gap in r²SCAN+rVV10 of a compound with moments on an open d shell can be several times too narrow.", "r²SCAN+rVV10 can choose the wrong magnetic order, or give one to a crystal that really has none."], "caution": "Some of these results are doubtful; see the notes after them.", "values": {"refractive_index_at_long_wavelengths": 1.95, "electronic_permittivity": 3.79, "refractive_index_at_589_nm": 2.17, "refractive_index_at_589_nm_by_polarisation": {"along a": 1.77, "along b": 2.16, "along c": 2.51}, "birefringence_at_long_wavelengths": 0.422, "birefringence_at_589_nm": 0.738, "abbe_number": null, "onset_of_direct_absorption_at_1_per_μm_eV": 2.39, "onset_above_band_gap_eV": 0.07, "onset_of_direct_absorption_at_10_per_μm_eV": 2.44, "direct_absorption_at_589_nm_per_μm": 0, "efficiency_of_an_ideal_solar_cell_0.5_μm_thick_by_direct_absorption_percent": 14.0}, "structure": {"cell": {"a": 3.69, "b": 7.181, "c": 16.145}, "sites": [["Fe", "2a", 0, 0.1024, 0], ["C", "2a", 0, 0.1438, 0.3351], ["C", "2a", 0, 0.1616, 0.1857], ["C", "2a", 0, 0.2525, 0.2621], ["C", "2a", 0, 0.4476, 0.2646], ["C", "2a", 0, 0.4412, 0.1161], ["C", "2a", 0, 0.4592, 0.6898], ["N", "2a", 0, 0.0512, 0.3936], ["N", "2a", 0, 0.2538, 0.1139], ["H", "2a", 0, 0.0113, 0.1821], ["H", "2a", 0, 0.3088, 0.6872], ["H", "2a", 0, 0.488, 0.5569], ["H", "2a", 0, 0.521, 0.3232], ["Br", "2b", 0.5, 0.1222, 0.5585], ["Br", "2b", 0.5, 0.322, 0.9398]], "relaxed_in": "r²SCAN+rVV10", "starting_structure": "a measured one from the Crystallography Open Database"}, "ground_state": {"method": "r²SCAN+rVV10", "program": "dft", "energy_above_hull_meV_per_atom": 243, "magnetic_order": "antiferromagnetic"}, "notes_on_the_results": {"notes": ["Every transition is moved up by 1.37 eV, which makes the least direct gap 2.39 eV, as in HSE06. The band gap in HSE06 is 2.32 eV, and without phonons nothing is absorbed between the two.", "The transition across r²SCAN+rVV10's least direct gap is weak: its Kane energy 2|p|²/m is 0.28 eV, as a mean over polarisations (0.00 along a, 0.00 along b and 0.85 along c). The first transition at that point whose mean Kane energy is 1 eV or more lies 2.18 eV higher. But absorption is strong just above that gap, so the transition across the least direct gap doesn't describe the edge.", "Some polarisation reaches 1 per μm at 2.39 eV, and at 2.66 eV all of them do, a spread of 0.27 eV. By axis, it is first reached at 2.66 eV along a, 2.41 eV along b and 2.39 eV along c.", "Up to 9 eV, the mean ε₂, smoothed, has 6 peaks, of which the lowest in energy and the most prominent are 2.8 at 2.6 eV, 4.0 at 5.9 eV, 3.1 at 6.9 eV and 3.0 at 7.5 eV.", "The mean index rises by 0.0817 from 656 to 486 nm, for an Abbe number of 14.3, which doesn't count, since the crystal absorbs at or near those wavelengths.", "Sunlight (AM1.5G) offers 8.7 mA/cm² above the band gap of 2.32 eV, of which a film 500 nm thick on a mirror, with no reflection at its front, absorbs 7.6 by direct transitions. With only the radiative loss of a perfect absorber with that gap, a film's efficiency would be 14.0%. That is as uncertain as the absorption near the edge.", "The shift exceeds the gap that it corrects, so the strength of the absorption near the edge is uncertain. Where that absorption is strong, the index is uncertain too, even at long wavelengths. In a magnet one shift for all transitions is crude, and those within an ion's own shell, which colour many such crystals, are missing. Local fields would lower the index and the absorption most for light polarised perpendicular to its layers. In our tests on four layered semiconductors, that index less the one within the layers was 0.2 to 0.6 too high, so a large birefringence may be half the real one, and a small one many times too small or of the wrong sign."]}, "run_times": {"this_property": ["HSE06 single point with band energies (60 atoms, 12 k-points, bands at 5 k-points, spin-polarised): 2.6 min on 32 vCPUs (AMD EPYC).", "r²SCAN+rVV10 single point with independent-particle optics, 2 runs (60 atoms, 48 k-points, spin-polarised): 2.4 min (1 k-point for the optics, 97 empty bands) and 56 min (201 empty bands) on 16 vCPUs (AMD EPYC).", "Together these used 17 vCPU-hours."]}}